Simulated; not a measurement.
{"series": "Hf0.5Zr0.5O2 with 2 X on cation sites and 2 Cl on anion sites, in a cell of 32 formula units, stress-free", "what_changes": "the element X", "about": "These values are gathered from the members' own records, and the series may have further members that aren't given here. A pair of members is compared in the methods that have both. The methods disagree on it if two put it in opposite orders, each by more than any stated margin, and it's otherwise too close to tell if one is within that margin. Signs are counted likewise. A percentage is null where the mean size is within the margin. Agreement between methods doesn't show that they're right.", "quantities": [{"quantity": "the monoclinic (P2₁/c) phase's energy over the polar phase's, in meV per formula unit", "methods_and_checks": ["DFT, from structures that the learned potential PET-MAD proposed. Each semilocal functional has its own relaxations, and any other method is a single point on those of r²SCAN+rVV10. The nearest checks against measurements follow, for r²SCAN+rVV10. The tetragonal phase's energy over the monoclinic's at 0 K, against the heats of that change in hot HfO2 and ZrO2: 28% too high on 2 values (mark 30%); the change is 98% off. This missed our marks. Whether the dopants with which one lab found a high remanent polarisation (Y, La, Sr, Ba, Nd, Sm and Er) favour polar over monoclinic HfO2, at 6.25%, more than those with a low one (Al, Ga, In, Mg, Co and Ni): 42 of 42 pairs go the right way. This met our marks. The order within either group wasn't tested. Which way HfO2's phases move with more Y, Sr, Ba, Mg or Ce, against experiment: 5 of 6 go the right way. This met our marks. The wrong one is Mg's."], "members": [{"member": "Al", "r²SCAN+rVV10": -35.2, "r²SCAN": -49.6, "PBEsol": -51.4, "LDA": -42.4, "HSE06": -60.6}, {"member": "Sc", "r²SCAN+rVV10": -46.1, "r²SCAN": -58.3, "PBEsol": -59.4, "LDA": -50.6, "HSE06": -65.5}, {"member": "Y", "r²SCAN+rVV10": -46.2, "r²SCAN": -58.1, "PBEsol": -59.6, "LDA": -50.9, "HSE06": -66.1}, {"member": "La", "r²SCAN+rVV10": -36.7, "r²SCAN": -49.4, "PBEsol": -49.5, "LDA": -39.1, "HSE06": -58.3}], "agreement": {"margin": 2.0, "all methods": {"on_each_member's_sign": {"agree": 4, "disagree": 0}, "on_each_pair's_order": {"agree": 4, "disagree": 0, "too_close_to_tell": 2}}, "r²SCAN against r²SCAN+rVV10": {"on_each_member's_sign": {"agree": 4, "disagree": 0}, "on_each_pair's_order": {"agree": 4, "disagree": 0, "too_close_to_tell": 2}, "mean_difference": -12.8, "mean_absolute_difference_as_percent_of_the_mean_size": 31.2, "mean_absolute_difference_in_changes_between_members_as_percent_of_their_mean_size": 18.9}, "PBEsol against r²SCAN+rVV10": {"on_each_member's_sign": {"agree": 4, "disagree": 0}, "on_each_pair's_order": {"agree": 4, "disagree": 0, "too_close_to_tell": 2}, "mean_difference": -13.9, "mean_absolute_difference_as_percent_of_the_mean_size": 33.9, "mean_absolute_difference_in_changes_between_members_as_percent_of_their_mean_size": 24.3}, "LDA against r²SCAN+rVV10": {"on_each_member's_sign": {"agree": 4, "disagree": 0}, "on_each_pair's_order": {"agree": 4, "disagree": 0, "too_close_to_tell": 2}, "mean_difference": -4.7, "mean_absolute_difference_as_percent_of_the_mean_size": 11.4, "mean_absolute_difference_in_changes_between_members_as_percent_of_their_mean_size": 34.4}, "HSE06 against r²SCAN+rVV10": {"on_each_member's_sign": {"agree": 4, "disagree": 0}, "on_each_pair's_order": {"agree": 4, "disagree": 0, "too_close_to_tell": 2}, "mean_difference": -21.6, "mean_absolute_difference_as_percent_of_the_mean_size": 52.6, "mean_absolute_difference_in_changes_between_members_as_percent_of_their_mean_size": 46.5}}}, {"quantity": "the tetragonal (P4₂/nmc) phase's energy over the polar phase's, in meV per formula unit", "methods_and_checks": ["DFT, from structures that the learned potential PET-MAD proposed. Each semilocal functional has its own relaxations, and any other method is a single point on those of r²SCAN+rVV10. The nearest checks against measurements follow, for r²SCAN+rVV10. The tetragonal phase's energy over the monoclinic's at 0 K, against the heats of that change in hot HfO2 and ZrO2: 28% too high on 2 values (mark 30%); the change is 98% off. This missed our marks. Whether the dopants with which one lab found a high remanent polarisation (Y, La, Sr, Ba, Nd, Sm and Er) favour polar over monoclinic HfO2, at 6.25%, more than those with a low one (Al, Ga, In, Mg, Co and Ni): 42 of 42 pairs go the right way. This met our marks. The order within either group wasn't tested. Which way HfO2's phases move with more Y, Sr, Ba, Mg or Ce, against experiment: 5 of 6 go the right way. This met our marks. The wrong one is Mg's."], "members": [{"member": "Al", "r²SCAN+rVV10": 28.2, "r²SCAN": 28.5, "PBEsol": 27.8, "LDA": 20.5, "HSE06": 27.6}, {"member": "Sc", "note": "Its own record lists a doubt. The cell that is listed as tetragonal is so only on average. It has distorted with the cell's own period, and only 40% of the Hf and Zr that could have eight bonds keep them. An undistorted tetragonal phase would lie higher.", "r²SCAN+rVV10": 44.4, "r²SCAN": 40.2, "PBEsol": 37.1, "LDA": 35.9, "HSE06": 35.1}, {"member": "Y", "note": "Its own record lists a doubt. The cell that is listed as tetragonal is so only on average. It has distorted with the cell's own period, and only 53% of the Hf and Zr that could have eight bonds keep them. An undistorted tetragonal phase would lie higher.", "r²SCAN+rVV10": 30.7, "r²SCAN": 27.9, "PBEsol": 27.4, "LDA": 24.0, "HSE06": 25.7}, {"member": "La", "note": "Its own record lists a doubt. The cell that is listed as tetragonal is so only on average. It has distorted with the cell's own period, and only 37% of the Hf and Zr that could have eight bonds keep them. An undistorted tetragonal phase would lie higher.", "r²SCAN+rVV10": 28.9, "r²SCAN": 25.3, "PBEsol": 22.1, "LDA": 20.8, "HSE06": 19.5}], "agreement": {"margin": 2.0, "all methods": {"on_each_member's_sign": {"agree": 4, "disagree": 0}, "on_each_pair's_order": {"agree": 3, "disagree": 0, "too_close_to_tell": 3}}, "r²SCAN against r²SCAN+rVV10": {"on_each_member's_sign": {"agree": 4, "disagree": 0}, "on_each_pair's_order": {"agree": 3, "disagree": 0, "too_close_to_tell": 3}, "mean_difference": -2.57, "mean_absolute_difference_as_percent_of_the_mean_size": 8.2, "mean_absolute_difference_in_changes_between_members_as_percent_of_their_mean_size": 28.4}, "PBEsol against r²SCAN+rVV10": {"on_each_member's_sign": {"agree": 4, "disagree": 0}, "on_each_pair's_order": {"agree": 3, "disagree": 0, "too_close_to_tell": 3}, "mean_difference": -4.45, "mean_absolute_difference_as_percent_of_the_mean_size": 13.5, "mean_absolute_difference_in_changes_between_members_as_percent_of_their_mean_size": 48.0}, "LDA against r²SCAN+rVV10": {"on_each_member's_sign": {"agree": 4, "disagree": 0}, "on_each_pair's_order": {"agree": 4, "disagree": 0, "too_close_to_tell": 2}, "mean_difference": -7.75, "mean_absolute_difference_as_percent_of_the_mean_size": 23.4, "mean_absolute_difference_in_changes_between_members_as_percent_of_their_mean_size": 11.5}, "HSE06 against r²SCAN+rVV10": {"on_each_member's_sign": {"agree": 4, "disagree": 0}, "on_each_pair's_order": {"agree": 3, "disagree": 0, "too_close_to_tell": 3}, "mean_difference": -6.07, "mean_absolute_difference_as_percent_of_the_mean_size": 18.4, "mean_absolute_difference_in_changes_between_members_as_percent_of_their_mean_size": 60.9}}}, {"quantity": "the polar phase's gap, in eV", "methods_and_checks": ["DFT, from structures that the learned potential PET-MAD proposed. Each semilocal functional has its own relaxations, and any other method is a single point on those of r²SCAN+rVV10. The gap counts a defect's level. The nearest checks against measurements follow. The HSE06 gap, against a film of Hf0.5Zr0.5O2: 6% too high on 1 value (mark 10%). This met our marks."], "members": [{"member": "Al", "r²SCAN+rVV10": 4.44, "r²SCAN": 4.46, "PBEsol": 3.91, "LDA": 3.91, "HSE06": 5.55}, {"member": "Sc", "r²SCAN+rVV10": 4.38, "r²SCAN": 4.38, "PBEsol": 3.85, "LDA": 3.87, "HSE06": 5.5}, {"member": "Y", "r²SCAN+rVV10": 4.43, "r²SCAN": 4.43, "PBEsol": 3.9, "LDA": 3.89, "HSE06": 5.53}, {"member": "La", "r²SCAN+rVV10": 4.26, "r²SCAN": 4.26, "PBEsol": 3.74, "LDA": 3.73, "HSE06": 5.37}], "agreement": {"margin": 0.03, "all methods": {"on_each_member's_sign": {"agree": 4, "disagree": 0}, "on_each_pair's_order": {"agree": 4, "disagree": 0, "too_close_to_tell": 2}}, "r²SCAN against r²SCAN+rVV10": {"on_each_member's_sign": {"agree": 4, "disagree": 0}, "on_each_pair's_order": {"agree": 5, "disagree": 0, "too_close_to_tell": 1}, "mean_difference": 0.005, "mean_absolute_difference_as_percent_of_the_mean_size": 0.1, "mean_absolute_difference_in_changes_between_members_as_percent_of_their_mean_size": 10.2}, "PBEsol against r²SCAN+rVV10": {"on_each_member's_sign": {"agree": 4, "disagree": 0}, "on_each_pair's_order": {"agree": 5, "disagree": 0, "too_close_to_tell": 1}, "mean_difference": -0.527, "mean_absolute_difference_as_percent_of_the_mean_size": 12.1, "mean_absolute_difference_in_changes_between_members_as_percent_of_their_mean_size": 5.1}, "LDA against r²SCAN+rVV10": {"on_each_member's_sign": {"agree": 4, "disagree": 0}, "on_each_pair's_order": {"agree": 4, "disagree": 0, "too_close_to_tell": 2}, "mean_difference": -0.527, "mean_absolute_difference_as_percent_of_the_mean_size": 12.1, "mean_absolute_difference_in_changes_between_members_as_percent_of_their_mean_size": 15.3}, "HSE06 against r²SCAN+rVV10": {"on_each_member's_sign": {"agree": 4, "disagree": 0}, "on_each_pair's_order": {"agree": 4, "disagree": 0, "too_close_to_tell": 2}, "mean_difference": 1.11, "mean_absolute_difference_as_percent_of_the_mean_size": 25.4, "mean_absolute_difference_in_changes_between_members_as_percent_of_their_mean_size": 10.2}}}, {"quantity": "the barrier to uniform reversal by the tetragonal structure, in meV per formula unit", "methods_and_checks": ["DFT, from structures that the learned potential PET-MAD proposed. Each semilocal functional has its own relaxations, and any other method is a single point on those of r²SCAN+rVV10. A barrier is its top over the starting state, so it leaves out the larger climb from any lower structure on the way. Barriers have no measured values. The nearest checks against measurements follow, for r²SCAN+rVV10. The steepest slope of a uniform reversal's energy against its polarisation, on the route where it's least, against the coercive fields along c of (111) HfO2 films with Ce, Y or Zr: 7.7 times as large on 5 values (mark 50%). This missed our marks. Films switch by nuclei and moving walls."], "members": [{"member": "Al", "note": "No value, as the reversed state relaxed to a structure nearer to the tetragonal phase."}, {"member": "Sc", "r²SCAN+rVV10": 86.6, "r²SCAN": 79.8, "PBEsol": 83.0, "LDA": 84.9, "HSE06": 71.9}, {"member": "Y", "note": "Its own record lists a doubt. In r²SCAN+rVV10 and LDA the band by the tetragonal structure turns sharply at its highest image, which thus wasn't climbing when the band ended. So that barrier is only that image's height, and may be no saddle's.", "r²SCAN+rVV10": 91.5, "r²SCAN": 82.1, "PBEsol": 83.4, "LDA": 87.6, "HSE06": 79.0}, {"member": "La", "r²SCAN+rVV10": 90.7, "r²SCAN": 74.8, "PBEsol": 80.9, "LDA": 101.7, "HSE06": 68.8}], "agreement": {"margin": 2.0, "all methods": {"on_each_member's_sign": {"agree": 3, "disagree": 0}, "on_each_pair's_order": {"agree": 0, "disagree": 2, "too_close_to_tell": 1}}, "r²SCAN against r²SCAN+rVV10": {"on_each_member's_sign": {"agree": 3, "disagree": 0}, "on_each_pair's_order": {"agree": 1, "disagree": 1, "too_close_to_tell": 1}, "mean_difference": -10.7, "mean_absolute_difference_as_percent_of_the_mean_size": 11.9, "mean_absolute_difference_in_changes_between_members_as_percent_of_their_mean_size": 185.7}, "PBEsol against r²SCAN+rVV10": {"on_each_member's_sign": {"agree": 3, "disagree": 0}, "on_each_pair's_order": {"agree": 0, "disagree": 1, "too_close_to_tell": 2}, "mean_difference": -7.17, "mean_absolute_difference_as_percent_of_the_mean_size": 8.0, "mean_absolute_difference_in_changes_between_members_as_percent_of_their_mean_size": 126.5}, "LDA against r²SCAN+rVV10": {"on_each_member's_sign": {"agree": 3, "disagree": 0}, "on_each_pair's_order": {"agree": 2, "disagree": 0, "too_close_to_tell": 1}, "mean_difference": 1.8, "mean_absolute_difference_as_percent_of_the_mean_size": 6.2, "mean_absolute_difference_in_changes_between_members_as_percent_of_their_mean_size": 304.1}, "HSE06 against r²SCAN+rVV10": {"on_each_member's_sign": {"agree": 3, "disagree": 0}, "on_each_pair's_order": {"agree": 1, "disagree": 1, "too_close_to_tell": 1}, "mean_difference": -16.4, "mean_absolute_difference_as_percent_of_the_mean_size": 18.3, "mean_absolute_difference_in_changes_between_members_as_percent_of_their_mean_size": 191.8}}}, {"quantity": "the barrier to uniform reversal across the cation planes, in meV per formula unit", "methods_and_checks": ["DFT, from structures that the learned potential PET-MAD proposed. Each semilocal functional has its own relaxations, and any other method is a single point on those of r²SCAN+rVV10. A barrier is its top over the starting state, so it leaves out the larger climb from any lower structure on the way. Barriers have no measured values. The nearest checks against measurements follow, for r²SCAN+rVV10. The steepest slope of a uniform reversal's energy against its polarisation, on the route where it's least, against the coercive fields along c of (111) HfO2 films with Ce, Y or Zr: 7.7 times as large on 5 values (mark 50%). This missed our marks. Films switch by nuclei and moving walls."], "members": [{"member": "Al", "r²SCAN+rVV10": 132.3, "r²SCAN": 149.5, "PBEsol": 134.5, "LDA": 125.5, "HSE06": 165.1}, {"member": "Sc", "r²SCAN+rVV10": 124.0, "r²SCAN": 134.4, "PBEsol": 126.4, "LDA": 124.0, "HSE06": 151.1}, {"member": "Y", "r²SCAN+rVV10": 126.6, "r²SCAN": 136.5, "PBEsol": 129.0, "LDA": 127.2, "HSE06": 154.1}, {"member": "La", "r²SCAN+rVV10": 105.6, "r²SCAN": 112.9, "PBEsol": 106.9, "LDA": 106.4, "HSE06": 126.6}], "agreement": {"margin": 2.0, "all methods": {"on_each_member's_sign": {"agree": 4, "disagree": 0}, "on_each_pair's_order": {"agree": 4, "disagree": 0, "too_close_to_tell": 2}}, "r²SCAN against r²SCAN+rVV10": {"on_each_member's_sign": {"agree": 4, "disagree": 0}, "on_each_pair's_order": {"agree": 6, "disagree": 0}, "mean_difference": 11.2, "mean_absolute_difference_as_percent_of_the_mean_size": 9.2, "mean_absolute_difference_in_changes_between_members_as_percent_of_their_mean_size": 36.5}, "PBEsol against r²SCAN+rVV10": {"on_each_member's_sign": {"agree": 4, "disagree": 0}, "on_each_pair's_order": {"agree": 6, "disagree": 0}, "mean_difference": 2.08, "mean_absolute_difference_as_percent_of_the_mean_size": 1.7, "mean_absolute_difference_in_changes_between_members_as_percent_of_their_mean_size": 4.2}, "LDA against r²SCAN+rVV10": {"on_each_member's_sign": {"agree": 4, "disagree": 0}, "on_each_pair's_order": {"agree": 4, "disagree": 0, "too_close_to_tell": 2}, "mean_difference": -1.35, "mean_absolute_difference_as_percent_of_the_mean_size": 1.7, "mean_absolute_difference_in_changes_between_members_as_percent_of_their_mean_size": 28.3}, "HSE06 against r²SCAN+rVV10": {"on_each_member's_sign": {"agree": 4, "disagree": 0}, "on_each_pair's_order": {"agree": 6, "disagree": 0}, "mean_difference": 27.1, "mean_absolute_difference_as_percent_of_the_mean_size": 22.2, "mean_absolute_difference_in_changes_between_members_as_percent_of_their_mean_size": 43.3}}}, {"quantity": "the barrier on the lowest free path found, in meV per formula unit", "methods_and_checks": ["DFT, from structures that the learned potential PET-MAD proposed. Each semilocal functional has its own relaxations, and any other method is a single point on those of r²SCAN+rVV10. A barrier is its top over the starting state, so it leaves out the larger climb from any lower structure on the way. On a free path the rows of atoms needn't reverse in step, so its barrier depends on the cell's size. The main method is r²SCAN+rVV10. The other methods have only the saddle that is highest in the main one. Barriers have no measured values. The nearest checks against measurements follow, for r²SCAN+rVV10. The steepest slope of a uniform reversal's energy against its polarisation, on the route where it's least, against the coercive fields along c of (111) HfO2 films with Ce, Y or Zr: 7.7 times as large on 5 values (mark 50%). This missed our marks. Films switch by nuclei and moving walls."], "members": [{"member": "Al", "note": "Not every route had a reversed state to search towards.", "r²SCAN+rVV10": 32.9, "r²SCAN": 29.3, "PBEsol": 31.3, "LDA": 33.8, "HSE06": 27.0}, {"member": "Sc", "r²SCAN+rVV10": 41.6, "r²SCAN": 45.8, "PBEsol": 41.5, "LDA": 40.5, "HSE06": 51.6}, {"member": "Y", "r²SCAN+rVV10": 38.2, "r²SCAN": 42.6, "PBEsol": 39.3, "LDA": 38.3, "HSE06": 49.0}, {"member": "La", "note": "Not every route had a reversed state to search towards.", "r²SCAN+rVV10": 37.6, "r²SCAN": 41.1, "PBEsol": 38.2, "LDA": 38.6, "HSE06": 44.7}], "agreement": {"margin": 2.0, "all methods": {"on_each_member's_sign": {"agree": 4, "disagree": 0}, "on_each_pair's_order": {"agree": 4, "disagree": 0, "too_close_to_tell": 2}}, "r²SCAN against r²SCAN+rVV10": {"on_each_member's_sign": {"agree": 4, "disagree": 0}, "on_each_pair's_order": {"agree": 5, "disagree": 0, "too_close_to_tell": 1}, "mean_difference": 2.12, "mean_absolute_difference_as_percent_of_the_mean_size": 10.4, "mean_absolute_difference_in_changes_between_members_as_percent_of_their_mean_size": 92.5}, "PBEsol against r²SCAN+rVV10": {"on_each_member's_sign": {"agree": 4, "disagree": 0}, "on_each_pair's_order": {"agree": 5, "disagree": 0, "too_close_to_tell": 1}, "mean_difference": 0.0, "mean_absolute_difference_as_percent_of_the_mean_size": 2.3, "mean_absolute_difference_in_changes_between_members_as_percent_of_their_mean_size": 33.0}, "LDA against r²SCAN+rVV10": {"on_each_member's_sign": {"agree": 4, "disagree": 0}, "on_each_pair's_order": {"agree": 4, "disagree": 0, "too_close_to_tell": 2}, "mean_difference": 0.225, "mean_absolute_difference_as_percent_of_the_mean_size": 2.1, "mean_absolute_difference_in_changes_between_members_as_percent_of_their_mean_size": 26.6}, "HSE06 against r²SCAN+rVV10": {"on_each_member's_sign": {"agree": 4, "disagree": 0}, "on_each_pair's_order": {"agree": 5, "disagree": 0, "too_close_to_tell": 1}, "mean_difference": 5.5, "mean_absolute_difference_as_percent_of_the_mean_size": 22.5, "mean_absolute_difference_in_changes_between_members_as_percent_of_their_mean_size": 198.5}}}, {"quantity": "the polarisation that reverses by the tetragonal structure, in μC/cm²", "methods_and_checks": ["DFT, from structures that the learned potential PET-MAD proposed. Each semilocal functional has its own relaxations, and any other method is a single point on those of r²SCAN+rVV10. The nearest checks against measurements follow, for r²SCAN+rVV10. The polarisation by the tetragonal route, against spontaneous ones inferred from Y-doped HfO2 films: 12% off on 3 values (mark 20%). This met our marks. That polarisation, against √3 times the remanent one of (111) HfO2 films with Ce, Y or Zr: 2.1 times as large on 5 values (mark 20%); the changes are 46% off; 2 of 2 go the right way. This missed our marks. A remanent value counts only the part of a film that is polar and switches."], "members": [{"member": "Al", "note": "No value, as the reversed state relaxed to a structure nearer to the tetragonal phase."}, {"member": "Sc", "r²SCAN+rVV10": 51.8, "r²SCAN": 49.7, "PBEsol": 52.3, "LDA": 54.8}, {"member": "Y", "r²SCAN+rVV10": 52.6, "r²SCAN": 50.4, "PBEsol": 52.8, "LDA": 55.1}, {"member": "La", "r²SCAN+rVV10": 52.1, "r²SCAN": 49.7, "PBEsol": 52.1, "LDA": 54.3}], "agreement": {"margin": 0.3, "all methods": {"on_each_member's_sign": {"agree": 3, "disagree": 0}, "on_each_pair's_order": {"agree": 1, "disagree": 0, "too_close_to_tell": 2}}, "r²SCAN against r²SCAN+rVV10": {"on_each_member's_sign": {"agree": 3, "disagree": 0}, "on_each_pair's_order": {"agree": 2, "disagree": 0, "too_close_to_tell": 1}, "mean_difference": -2.23, "mean_absolute_difference_as_percent_of_the_mean_size": 4.3, "mean_absolute_difference_in_changes_between_members_as_percent_of_their_mean_size": 37.5}, "PBEsol against r²SCAN+rVV10": {"on_each_member's_sign": {"agree": 3, "disagree": 0}, "on_each_pair's_order": {"agree": 2, "disagree": 0, "too_close_to_tell": 1}, "mean_difference": 0.233, "mean_absolute_difference_as_percent_of_the_mean_size": 0.4, "mean_absolute_difference_in_changes_between_members_as_percent_of_their_mean_size": 62.5}, "LDA against r²SCAN+rVV10": {"on_each_member's_sign": {"agree": 3, "disagree": 0}, "on_each_pair's_order": {"agree": 1, "disagree": 0, "too_close_to_tell": 2}, "mean_difference": 2.57, "mean_absolute_difference_as_percent_of_the_mean_size": 4.9, "mean_absolute_difference_in_changes_between_members_as_percent_of_their_mean_size": 100.0}}}, {"quantity": "the polarisation that reverses across the cation planes, in μC/cm²", "methods_and_checks": ["DFT, from structures that the learned potential PET-MAD proposed. Each semilocal functional has its own relaxations, and any other method is a single point on those of r²SCAN+rVV10. The nearest checks against measurements follow, for r²SCAN+rVV10. The polarisation by the tetragonal route, against spontaneous ones inferred from Y-doped HfO2 films: 12% off on 3 values (mark 20%). This met our marks. That polarisation, against √3 times the remanent one of (111) HfO2 films with Ce, Y or Zr: 2.1 times as large on 5 values (mark 20%); the changes are 46% off; 2 of 2 go the right way. This missed our marks. A remanent value counts only the part of a film that is polar and switches."], "members": [{"member": "Al", "r²SCAN+rVV10": 73.7, "r²SCAN": 76.4, "PBEsol": 73.2, "LDA": 71.6}, {"member": "Sc", "r²SCAN+rVV10": 63.1, "r²SCAN": 64.5, "PBEsol": 62.9, "LDA": 62.3}, {"member": "Y", "r²SCAN+rVV10": 63.1, "r²SCAN": 64.7, "PBEsol": 63.2, "LDA": 62.8}, {"member": "La", "r²SCAN+rVV10": 59.1, "r²SCAN": 60.6, "PBEsol": 59.6, "LDA": 59.3}], "agreement": {"margin": 0.3, "all methods": {"on_each_member's_sign": {"agree": 4, "disagree": 0}, "on_each_pair's_order": {"agree": 5, "disagree": 0, "too_close_to_tell": 1}}, "r²SCAN against r²SCAN+rVV10": {"on_each_member's_sign": {"agree": 4, "disagree": 0}, "on_each_pair's_order": {"agree": 5, "disagree": 0, "too_close_to_tell": 1}, "mean_difference": 1.8, "mean_absolute_difference_as_percent_of_the_mean_size": 2.8, "mean_absolute_difference_in_changes_between_members_as_percent_of_their_mean_size": 9.1}, "PBEsol against r²SCAN+rVV10": {"on_each_member's_sign": {"agree": 4, "disagree": 0}, "on_each_pair's_order": {"agree": 5, "disagree": 0, "too_close_to_tell": 1}, "mean_difference": -0.025, "mean_absolute_difference_as_percent_of_the_mean_size": 0.5, "mean_absolute_difference_in_changes_between_members_as_percent_of_their_mean_size": 7.5}, "LDA against r²SCAN+rVV10": {"on_each_member's_sign": {"agree": 4, "disagree": 0}, "on_each_pair's_order": {"agree": 5, "disagree": 0, "too_close_to_tell": 1}, "mean_difference": -0.75, "mean_absolute_difference_as_percent_of_the_mean_size": 1.3, "mean_absolute_difference_in_changes_between_members_as_percent_of_their_mean_size": 16.9}}}]}